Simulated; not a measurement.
{"subject": "Diffusion of Zn in place of Al, with one Al vacancy, along the Σ5 (310)[001] symmetric tilt boundary of RhAl (CsCl type)", "series": ["Vacancies, alone or with a guest, diffusing along the Σ5 (310)[001] symmetric tilt boundary of RhAl (CsCl type), in which the moving element changes", "Diffusion of Zn in place of Al, with one Al vacancy, along grain boundaries of RhAl (CsCl type), in which the boundary changes"], "method": "Plane-wave PAW r²SCAN, at a cutoff of 450 eV, with no spin–orbit coupling, zero-point energy, tunnelling or entropy. The periodic cell has 156 sites and one defect, 8.9 Å from its images. Its size is fixed, as are the atoms at its second boundary, 12.7 Å away. The perfect crystal's cell has 128 sites, and meshes that are about as dense. The perfect crystal's lowest form was also relaxed in r²SCAN in a cell of 432 sites. That changes its lowest energy by -0.10 eV in r²SCAN, and the segregation energies count from there. PBEsol and RPBE take r²SCAN's change. The perfect crystal's barriers are still the smaller cell's. A learned potential proposed the defect's forms and the hops between them, some of several atoms at once, within about 4.5 Å of the boundary. An optimiser of ours then relaxed on r²SCAN's forces the forms that might be lowest, and the forms and saddles of the lowest routes, aiming at 0.03 eV/Å, on 5 k-points and with a Gaussian smearing of 0.25 eV. Those runs had no spin. It passed by those of the host's hops that the potential, corrected by the case's DFT results, put about 0.3 eV or more under their route's top. Hops in which atoms pass from site to site in a ring round the cell, or that take an antisite about half its width from the rest of the defect, were left out. Each relaxed hop was traced from end to end, in steps that move no atom by more than about 1 Å, so a short one may have no points but its ends and its top. No frequencies were calculated. Each energy is a single point on 27 k-points, with a search for lower electronic states, extrapolated from a smearing of 0.15 eV. There the program solves a few k-points and interpolates to the rest, and the search's trials take a coarser mesh. The other methods are such single points on r²SCAN's deciding structures, on 27 k-points, scaled to their own volume of RhAl: PBEsol (360 eV, lengths × 0.9977) and RPBE (360 eV, lengths × 1.0142). Lengths, charges and moments are r²SCAN's. A route is a chain of hops that carries Zn on without end, at least partly along the named direction, and its migration barrier is its highest point over that defect's lowest form. A guest and its vacancy or extra atom travel together, within about half the cell's width, so routes on which they part are left out. Of the host's atoms only Al was sent from site to site, so forms and routes with antisites weren't sought, though any that turned up count. They could raise or lower the barrier. Each migration barrier counts from the lowest state in its own cell, so where the boundary binds the mover it can have a higher one than the crystal and still carry more.", "known_errors": "In random cases without a gap, a second search, twice as hard and on another potential, changed the easiest direction's value by 0.03 eV on average (2% of the mean value), and by over 0.1 eV in 4 of 32, and the other direction's by 0.02 eV on average (1% of the mean value), and by over 0.1 eV in 3 of 32. In tests, mostly of metals' grain boundaries, a new search in a cell of about twice the area changed the easiest direction's value by 0.15 eV on average (8% of the mean value), and by over 0.1 eV in 7 of 12, and the other direction's by 0.13 eV on average (6% of the mean value), and by over 0.1 eV in 3 of 11. One ordered boundary or interface at 0 K isn't a real one, which is more disordered and has many routes. ", "lab_check": "Too few measurements could be compared to pass or fail our migration barriers in conducting compounds. The mean error of r²SCAN was 1.56 eV for 3 loosely measured activation energies of guests in films of TiN (205% of their size, with all of ours too high). Such measurements disagree widely, and a film may have open gaps between its grains.", "clean_boundary": {"method": "r²SCAN", "crystal": "CsCl type", "sigma": 5, "disorientation_deg": 36.87, "energy_J_m2": 1.503, "excess_volume_A": 0.47, "work_of_separation_J_m2": 3.5, "roomiest_hole_radius_A": 2.24, "roomiest_hole_radius_in_the_bulk_A": 1.67, "repeat_in_coincidence_cells": 1, "found_by": "A search of 1,000 trials on interatomic potentials, ranked by the learned PET-MAD, varied the grains' slide, the boundary's number of atoms and its repeat, at the crystal's composition. r²SCAN relaxed the lowest candidates, and this is the lowest of those that ended soundly, or the simplest that ties with it."}, "in_the_perfect_crystal": [{"defect": "Zn in place of Al, with one Al vacancy", "searched": {"PET-MAD": {"starts": 20, "forms": 5, "paths": 4}, "r²SCAN": {"forms": 5, "paths": 2, "further_tops_looked_at": 2}}, "forms": [{"form": "A", "Zn": {"neighbours_A": {"Rh": [2.6, 2.6, 2.6, 2.6, 2.6, 2.6, 2.6, 2.6], "Al": [2.96, 2.96, 2.96, 2.96, 2.98, 2.98]}, "next_atom_beyond_those_A": 4.21, "Voronoi_volume_A3": 13.4, "from_the_nearest_Al_site_A": 0.0, "Bader_charge_e": 0.45}, "emptiest_Al_site_before_it_was_emptied": {"neighbours_A": {"Rh": [2.58, 2.58, 2.58, 2.58, 2.58, 2.58, 2.58, 2.58], "Al": [2.98, 2.98, 2.98, 2.98, 2.98, 2.98]}, "next_atom_beyond_those_A": 4.21, "Voronoi_volume_A3": 13.2}, "nearest_atom_to_that_site_now_A": 2.58, "Zn_to_that_A": 6.66, "over_the_lowest_form_eV": {"r²SCAN": 0.0}}, {"form": "B", "Zn": {"neighbours_A": {"Rh": [2.59, 2.59, 2.59, 2.59, 2.59, 2.59, 2.59, 2.59], "Al": [2.96, 2.96, 2.96, 2.96, 3.02, 3.02]}, "next_atom_beyond_those_A": 4.2, "Voronoi_volume_A3": 13.4, "from_the_nearest_Al_site_A": 0.0, "Bader_charge_e": 0.45}, "emptiest_Al_site_before_it_was_emptied": {"neighbours_A": {"Rh": [2.58, 2.58, 2.58, 2.58, 2.58, 2.58, 2.58, 2.58], "Al": [2.98, 2.98, 2.98, 2.98, 2.98, 2.98]}, "next_atom_beyond_those_A": 4.21, "Voronoi_volume_A3": 13.2}, "nearest_atom_to_that_site_now_A": 2.58, "Zn_to_that_A": 5.96, "over_the_lowest_form_eV": {"r²SCAN": 0.03}}, {"form": "C", "Zn": {"neighbours_A": {"Rh": [2.59, 2.59, 2.6, 2.6, 2.6, 2.61, 2.61, 2.61], "Al": [2.94, 2.94, 2.95, 2.96, 2.97, 2.97]}, "next_atom_beyond_those_A": 4.19, "Voronoi_volume_A3": 13.4, "from_the_nearest_Al_site_A": 0.01, "Bader_charge_e": 0.45}, "emptiest_Al_site_before_it_was_emptied": {"neighbours_A": {"Rh": [2.58, 2.58, 2.58, 2.58, 2.58, 2.58, 2.58, 2.58], "Al": [2.98, 2.98, 2.98, 2.98, 2.98, 2.98]}, "next_atom_beyond_those_A": 4.21, "Voronoi_volume_A3": 13.2}, "nearest_atom_to_that_site_now_A": 2.58, "Zn_to_that_A": 4.2, "over_the_lowest_form_eV": {"r²SCAN": 0.03}}, {"form": "D", "Zn": {"neighbours_A": {"Rh": [2.57, 2.6, 2.6, 2.6, 2.61, 2.61, 2.61, 2.62], "Al": [2.95, 2.95, 2.95, 2.98, 2.98, 2.98]}, "next_atom_beyond_those_A": 4.19, "Voronoi_volume_A3": 13.4, "from_the_nearest_Al_site_A": 0.02, "Bader_charge_e": 0.46}, "emptiest_Al_site_before_it_was_emptied": {"neighbours_A": {"Rh": [2.58, 2.58, 2.58, 2.58, 2.58, 2.58, 2.58, 2.58], "Al": [2.98, 2.98, 2.98, 2.98, 2.98, 2.98]}, "next_atom_beyond_those_A": 4.21, "Voronoi_volume_A3": 13.2}, "nearest_atom_to_that_site_now_A": 2.56, "Zn_to_that_A": 5.14, "over_the_lowest_form_eV": {"r²SCAN": 0.05}}, {"form": "E", "Zn": {"neighbours_A": {"Rh": [2.57, 2.57, 2.57, 2.57, 2.63, 2.63, 2.63, 2.63], "Al": [2.95, 2.95, 2.95, 2.95, 3.02]}, "next_atom_beyond_those_A": 4.13, "Voronoi_volume_A3": 13.7, "from_the_nearest_Al_site_A": 0.06, "Bader_charge_e": 0.42}, "emptiest_Al_site_before_it_was_emptied": {"neighbours_A": {"Rh": [2.58, 2.58, 2.58, 2.58, 2.58, 2.58, 2.58, 2.58], "Al": [2.98, 2.98, 2.98, 2.98, 2.98, 2.98]}, "next_atom_beyond_those_A": 4.21, "Voronoi_volume_A3": 13.2}, "nearest_atom_to_that_site_now_A": 2.59, "Zn_to_that_A": 2.92, "over_the_lowest_form_eV": {"r²SCAN": 0.1}}], "main_hops": [{"hop": 1, "between_forms": ["E", "E"], "atoms_that_move_A": [["Zn", 2.87]], "Zn_at_the_top": {"neighbours_A": {"Rh": [2.32, 2.32, 2.32, 2.32]}, "next_atom_beyond_those_A": 3.29, "Voronoi_volume_A3": 17.3, "Bader_charge_e": 0.47}, "top_over_its_two_ends_eV": {"r²SCAN": [1.93, 1.93]}, "top_over_the_lowest_form_eV": {"r²SCAN": 2.02}}, {"hop": 2, "between_forms": ["C", "E"], "atoms_that_move_A": [["Al", 2.86]], "Al_at_the_top": {"neighbours_A": {"Rh": [2.28, 2.28, 2.29, 2.29]}, "next_atom_beyond_those_A": 3.27, "Voronoi_volume_A3": 16.9, "Bader_charge_e": 2.04}, "top_over_its_two_ends_eV": {"r²SCAN": [2.21, 2.15]}, "top_over_the_lowest_form_eV": {"r²SCAN": 2.24}}], "lowest_route_in_any_direction": {"hops_in_a_repeat": 5, "repeat_A": 2.98, "highest_hop": 2, "migration_barrier_eV": {"r²SCAN": 2.24, "PBEsol": 2.18, "RPBE": 1.97}}}], "at_the_boundary": [{"defect": "Zn in place of Al, with one Al vacancy", "searched": {"PET-MAD": {"starts": 91, "forms": 81, "paths": 128}, "r²SCAN": {"forms": 19, "paths": 12, "further_tops_looked_at": 2}}, "forms": [{"form": "A", "Zn": {"height_A": 1.21, "neighbours_A": {"Al": [2.47, 2.86, 2.89, 2.97, 2.97, 3.11], "Rh": [2.54, 2.55, 2.56, 2.58, 2.64, 2.66]}, "next_atom_beyond_those_A": 3.94, "Voronoi_volume_A3": 14.3, "from_the_nearest_Al_site_A": 0.09}, "emptiest_Al_site_before_it_was_emptied": {"height_A": 1.3, "neighbours_A": {"Rh": [2.5, 2.5, 2.53, 2.53, 2.62, 2.62], "Al": [2.6, 2.84, 2.9, 2.98, 2.98, 3.13]}, "next_atom_beyond_those_A": 3.96, "Voronoi_volume_A3": 14.2}, "nearest_atom_to_that_site_now_A": 2.24, "Zn_to_that_A": 3.9, "over_the_lowest_form_eV": {"r²SCAN": 0.0}}, {"form": "B", "Zn": {"height_A": 1.24, "neighbours_A": {"Al": [2.47, 2.84, 2.86, 3.09, 3.11], "Rh": [2.5, 2.55, 2.56, 2.61, 2.67, 2.69]}, "next_atom_beyond_those_A": 3.62, "Voronoi_volume_A3": 14.9, "from_the_nearest_Al_site_A": 0.09}, "emptiest_Al_site_before_it_was_emptied": {"height_A": 1.3, "neighbours_A": {"Rh": [2.5, 2.5, 2.53, 2.53, 2.62, 2.62], "Al": [2.6, 2.84, 2.9, 2.98, 2.98, 3.13]}, "next_atom_beyond_those_A": 3.96, "Voronoi_volume_A3": 14.2}, "nearest_atom_to_that_site_now_A": 2.22, "Zn_to_that_A": 2.91, "over_the_lowest_form_eV": {"r²SCAN": 0.04}}, {"form": "C", "Zn": {"height_A": 0.81, "neighbours_A": {"Rh": [2.59, 2.59, 2.65, 2.65, 2.83, 2.83], "Al": [2.93, 2.99, 2.99, 3.06, 3.21]}, "next_atom_beyond_those_A": 3.6, "Voronoi_volume_A3": 18.1, "from_the_nearest_Al_site_A": 0.5}, "emptiest_Al_site_before_it_was_emptied": {"height_A": 1.3, "neighbours_A": {"Rh": [2.5, 2.5, 2.53, 2.53, 2.62, 2.62], "Al": [2.6, 2.84, 2.9, 2.98, 2.98, 3.13]}, "next_atom_beyond_those_A": 3.96, "Voronoi_volume_A3": 14.2}, "nearest_atom_to_that_site_now_A": 2.11, "Zn_to_that_A": 2.11, "over_the_lowest_form_eV": {"r²SCAN": 0.13}}, {"form": "D", "Zn": {"height_A": 3.1, "neighbours_A": {"Rh": [2.52, 2.52, 2.57, 2.58, 2.61, 2.62, 2.62, 2.62], "Al": [2.91, 2.91, 2.96, 2.99, 3.03, 3.18]}, "next_atom_beyond_those_A": 4.16, "Voronoi_volume_A3": 13.3, "from_the_nearest_Al_site_A": 0.04}, "emptiest_Al_site_before_it_was_emptied": {"height_A": 3.97, "neighbours_A": {"Rh": [2.57, 2.57, 2.58, 2.58, 2.59, 2.59, 2.62, 2.62], "Al": [2.84, 2.95, 2.98, 2.98, 3.02, 3.02]}, "next_atom_beyond_those_A": 4.12, "Voronoi_volume_A3": 13.3}, "nearest_atom_to_that_site_now_A": 2.59, "Zn_to_that_A": 4.18, "over_the_lowest_form_eV": {"r²SCAN": 1.39}}, {"form": "E", "Zn": {"height_A": 3.96, "neighbours_A": {"Rh": [2.6, 2.6, 2.61, 2.61, 2.61, 2.61, 2.64, 2.65], "Al": [2.78, 2.94, 2.96, 2.98, 2.98, 3.03]}, "next_atom_beyond_those_A": 4.09, "Voronoi_volume_A3": 13.5, "from_the_nearest_Al_site_A": 0.01}, "emptiest_Al_site_before_it_was_emptied": {"height_A": 3.06, "neighbours_A": {"Rh": [2.47, 2.47, 2.59, 2.59, 2.6, 2.6, 2.61, 2.61], "Al": [2.95, 2.98, 2.98, 2.98, 3.01, 3.2]}, "next_atom_beyond_those_A": 4.18, "Voronoi_volume_A3": 13.2}, "nearest_atom_to_that_site_now_A": 2.38, "Zn_to_that_A": 4.19, "over_the_lowest_form_eV": {"r²SCAN": 1.58}}, {"form": "F", "Zn": {"height_A": 3.08, "neighbours_A": {"Rh": [2.51, 2.52, 2.59, 2.59, 2.61, 2.62, 2.63, 2.63], "Al": [2.92, 2.93, 2.96, 2.98, 3.04, 3.15]}, "next_atom_beyond_those_A": 4.18, "Voronoi_volume_A3": 13.3, "from_the_nearest_Al_site_A": 0.04}, "emptiest_Al_site_before_it_was_emptied": {"height_A": 1.94, "neighbours_A": {"Rh": [2.51, 2.51, 2.64, 2.64, 2.69, 2.69, 2.71, 2.71], "Al": [2.9, 2.98, 2.98, 3.01, 3.16]}, "next_atom_beyond_those_A": 3.88, "Voronoi_volume_A3": 14.4}, "nearest_atom_to_that_site_now_A": 2.49, "Zn_to_that_A": 4.26, "over_the_lowest_form_eV": {"r²SCAN": 1.67}}, {"form": "G", "Zn": {"height_A": 3.1, "neighbours_A": {"Rh": [2.49, 2.53, 2.56, 2.59, 2.59, 2.6, 2.63, 2.63], "Al": [2.9, 2.91, 3.0, 3.05, 3.2]}, "next_atom_beyond_those_A": 4.11, "Voronoi_volume_A3": 13.5, "from_the_nearest_Al_site_A": 0.06}, "emptiest_Al_site_before_it_was_emptied": {"height_A": 3.06, "neighbours_A": {"Rh": [2.47, 2.47, 2.59, 2.59, 2.6, 2.6, 2.61, 2.61], "Al": [2.95, 2.98, 2.98, 2.98, 3.01, 3.2]}, "next_atom_beyond_those_A": 4.18, "Voronoi_volume_A3": 13.2}, "nearest_atom_to_that_site_now_A": 2.37, "Zn_to_that_A": 2.94, "over_the_lowest_form_eV": {"r²SCAN": 1.83}}], "main_hops": [{"hop": 1, "between_forms": ["B", "B"], "atoms_that_move_A": [["Zn", 2.85]], "Zn_at_the_top": {"height_A": 0.84, "neighbours_A": {"Rh": [2.33, 2.44, 2.5], "Al": [2.55, 2.57]}, "next_atom_beyond_those_A": 3.09, "Voronoi_volume_A3": 17.4}, "top_over_its_two_ends_eV": {"r²SCAN": [0.76, 0.76]}, "top_over_the_lowest_form_eV": {"r²SCAN": 0.8}}, {"hop": 2, "between_forms": ["A", "C"], "atoms_that_move_A": [["Al", 2.86]], "Al_at_the_top": {"height_A": 0.9, "neighbours_A": {"Rh": [2.28, 2.38, 2.44], "Al": [2.6], "Zn": [2.64]}, "next_atom_beyond_those_A": 3.07, "Voronoi_volume_A3": 17.1}, "top_over_its_two_ends_eV": {"r²SCAN": [1.09, 0.96]}, "top_over_the_lowest_form_eV": {"r²SCAN": 1.09}}, {"hop": 3, "between_forms": ["D", "E"], "atoms_that_move_A": [["Zn", 4.17]], "Zn_at_the_top": {"height_A": 2.61, "neighbours_A": {"Rh": [2.39, 2.49, 2.6], "Al": [2.44, 2.48]}, "next_atom_beyond_those_A": 2.88, "Voronoi_volume_A3": 16.6}, "top_over_its_two_ends_eV": {"r²SCAN": [2.24, 2.05]}, "top_over_the_lowest_form_eV": {"r²SCAN": 3.63}}, {"hop": 4, "between_forms": ["one that isn't listed", "one that isn't listed"], "atoms_that_move_A": [["Al", 3.13]], "Al_at_the_top": {"height_A": 1.52, "neighbours_A": {"Rh": [2.27, 2.27, 2.35, 2.35]}, "next_atom_beyond_those_A": 3.13, "Voronoi_volume_A3": 18.2}, "top_over_the_lowest_form_eV": {"r²SCAN": 3.7}}, {"hop": 5, "between_forms": ["G", "F"], "atoms_that_move_A": [["Al", 2.96]], "Al_at_the_top": {"height_A": 2.47, "neighbours_A": {"Rh": [2.27, 2.27, 2.33, 2.34]}, "next_atom_beyond_those_A": 3.26, "Voronoi_volume_A3": 17.9}, "top_over_its_two_ends_eV": {"r²SCAN": [1.88, 2.04]}, "top_over_the_lowest_form_eV": {"r²SCAN": 3.71}}], "lowest_route_along_[001]": {"hops_in_a_repeat": 5, "repeat_A": {"[001]": 2.98, "[1-30]": 0.0}, "highest_hop": 2, "migration_barrier_eV": {"r²SCAN": 1.09, "PBEsol": 1.1, "RPBE": 0.95}}, "lowest_route_along_[1-30]": {"hops_in_a_repeat": 24, "repeat_A": {"[001]": 2.98, "[1-30]": 9.42}, "highest_hop": 5, "migration_barrier_eV": {"r²SCAN": 3.71, "PBEsol": 3.82, "RPBE": 3.34}}}], "result": {"in the perfect crystal": {"migration_barrier_eV": {"r²SCAN": 2.24, "PBEsol": 2.18, "RPBE": 1.97}}, "along [001]": {"migration_barrier_eV": {"r²SCAN": 1.09, "PBEsol": 1.1, "RPBE": 0.95}}, "along [1-30]": {"migration_barrier_eV": {"r²SCAN": 3.71, "PBEsol": 3.82, "RPBE": 3.34}}, "segregation_energy_eV_negative_if_bound": {"r²SCAN": -0.22, "PBEsol": -0.3, "RPBE": -0.18}, "easiest_top_over_the_lowest_state_in_the_perfect_crystal_eV": {"r²SCAN": 0.88, "PBEsol": 0.8, "RPBE": 0.77}, "easiest_direction_less_the_perfect_crystal_eV": {"r²SCAN": -1.15, "PBEsol": -1.09, "RPBE": -1.02}, "agreement": "The methods agree on the sign. In r²SCAN, PBEsol and RPBE the migration barrier is lower along the boundary. They span 0.13 eV, or 11% of the largest.", "with_the_segregation_energy_counted": {"about": "That difference plus the segregation energy is the change in the activation energy of the flux that this defect carries, while it's dilute and in equilibrium with the perfect crystal. A strongly bound one soon fills its sites, and then gains less. Another defect may carry more.", "easiest_direction_less_the_perfect_crystal_eV": {"r²SCAN": -1.37, "PBEsol": -1.39, "RPBE": -1.2}, "agreement": "The methods agree on the sign. In r²SCAN, PBEsol and RPBE that flux has a lower activation energy along the boundary. They span 0.19 eV, or 14% of the largest."}, "log10_rates": {"about": "The common logarithm of (kT/h) exp(−E/kT), per second, with that migration barrier as E. The prefactor is assumed, and entropies and correlation are left out, so it may be off by a few powers of ten. It's for a defect that is already there.", "at_100_C": {"easiest direction": {"r²SCAN": -1.8, "PBEsol": -2.0, "RPBE": 0.1, "spread": 2.1}, "perfect crystal": {"r²SCAN": -17.4, "PBEsol": -16.6, "RPBE": -13.7, "spread": 3.7}}, "at_400_C": {"easiest direction": {"r²SCAN": 5.0, "PBEsol": 4.9, "RPBE": 6.0, "spread": 1.1}, "perfect crystal": {"r²SCAN": -3.6, "PBEsol": -3.2, "RPBE": -1.6, "spread": 2.0}}}}, "structures": {"of": "Zn in place of Al, with one Al vacancy, at the boundary, relaxed in r²SCAN", "cell_A": [[8.9356, 0.0, 0.0], [0.0, 9.419, 0.0], [0.0, 0.0, 25.4271]], "boundary_at_z_A": 12.71, "symbols": "Rh Rh Rh Rh Rh Rh Rh Rh Rh Al Al Al Al Al Al Al Al Al Al Al Al Al Al Al Rh Rh Rh Rh Rh Rh Rh Rh Rh Rh Rh Rh Rh Rh Rh Rh Rh Rh Rh Rh Rh Rh Rh Rh Rh Rh Rh Rh Rh Rh Rh Rh Rh Rh Rh Rh Rh Rh Rh Rh Rh Rh Rh Rh Rh Rh Rh Rh Rh Rh Rh Rh Rh Rh Rh Rh Rh Rh Rh Rh Rh Rh Rh Rh Rh Rh Rh Rh Rh Al Al Al Al Al Al Al Al Al Al Al Al Al Al Al Al Al Al Al Al Al Al Al Al Al Al Al Al Al Al Al Al Al Al Al Al Al Al Al Al Al Al Al Al Al Al Al Al Al Al Al Al Al Al Al Al Al Al Al Al Al Zn", "lowest_form_A": [[0.0, 4.36, 0.0], [0.0, 1.32, 1.29], [0.0, 1.32, 24.13], [2.98, 4.36, 0.0], [2.98, 1.32, 1.29], [2.98, 1.32, 24.13], [5.96, 4.36, 0.0], [5.96, 1.32, 1.29], [5.96, 1.32, 24.13], [1.49, 8.92, 0.0], [1.49, 6.07, 1.3], [1.49, 3.24, 1.94], [1.49, 3.24, 23.49], [1.49, 6.07, 24.12], [4.47, 8.92, 0.0], [4.47, 6.07, 1.3], [4.47, 3.24, 1.94], [4.47, 3.24, 23.49], [4.47, 6.07, 24.12], [7.45, 8.92, 0.0], [7.45, 6.07, 1.3], [7.45, 3.24, 1.94], [7.45, 3.24, 23.49], [7.45, 6.07, 24.12], [0.0, 7.96, 2.09], [-0.0, 5.1, 3.07], [-0.0, 2.36, 4.04], [-0.0, 8.94, 4.97], [-0.0, 6.11, 5.88], [0.0, 3.3, 6.88], [0.0, 0.49, 7.78], [0.0, 7.07, 8.71], [-0.01, 4.31, 9.67], [-0.02, 1.44, 10.67], [-0.0, 8.08, 11.44], [-0.02, 5.13, 12.75], [0.0, 8.08, 14.0], [0.0, 1.47, 14.75], [0.0, 4.3, 15.74], [0.0, 7.07, 16.71], [0.0, 0.49, 17.64], [0.0, 3.31, 18.54], [0.0, 6.11, 19.54], [0.0, 8.94, 20.45], [0.0, 2.36, 21.39], [0.0, 5.1, 22.36], [0.0, 7.96, 23.34], [2.98, 7.96, 2.09], [2.98, 5.1, 3.07], [2.98, 2.36, 4.04], [2.98, 8.94, 4.97], [2.98, 6.11, 5.88], [2.98, 3.3, 6.89], [2.98, 0.49, 7.79], [2.98, 7.07, 8.71], [3.01, 4.3, 9.7], [3.01, 1.45, 10.71], [2.97, 8.07, 11.44], [2.96, 5.21, 12.7], [2.99, 8.05, 13.99], [2.97, 1.43, 14.73], [3.0, 4.3, 15.74], [2.98, 7.08, 16.72], [2.98, 0.49, 17.65], [2.98, 3.3, 18.55], [2.98, 6.11, 19.55], [2.98, 8.94, 20.46], [2.98, 2.36, 21.39], [2.98, 5.11, 22.36], [2.98, 7.96, 23.34], [5.96, 7.96, 2.09], [5.96, 5.1, 3.07], [5.96, 2.36, 4.04], [5.96, 8.94, 4.97], [5.96, 6.11, 5.88], [5.95, 3.3, 6.89], [5.95, 0.49, 7.79], [5.95, 7.07, 8.72], [5.93, 4.29, 9.72], [5.94, 1.48, 10.72], [5.95, 8.08, 11.43], [5.99, 5.17, 12.68], [5.96, 8.05, 13.99], [5.97, 1.42, 14.74], [5.94, 4.3, 15.74], [5.95, 7.08, 16.72], [5.95, 0.49, 17.65], [5.95, 3.3, 18.55], [5.96, 6.11, 19.55], [5.96, 8.94, 20.46], [5.96, 2.36, 21.39], [5.96, 5.11, 22.36], [5.96, 7.96, 23.34], [1.49, 0.45, 3.07], [1.49, 7.06, 3.99], [1.49, 4.21, 4.98], [1.49, 1.42, 5.9], [1.49, 8.0, 6.86], [1.5, 5.2, 7.81], [1.5, 2.37, 8.82], [1.49, 8.98, 9.69], [1.49, 6.15, 10.78], [1.5, 0.49, 12.72], [1.55, 3.38, 13.97], [1.5, 6.16, 14.68], [1.51, 9.0, 15.73], [1.51, 2.36, 16.63], [1.51, 5.2, 17.6], [1.49, 8.01, 18.56], [1.49, 1.42, 19.53], [1.49, 4.21, 20.45], [1.49, 7.06, 21.44], [1.49, 0.45, 22.36], [4.47, 0.45, 3.07], [4.47, 7.06, 3.99], [4.47, 4.21, 4.97], [4.47, 1.42, 5.9], [4.47, 8.0, 6.86], [4.46, 5.2, 7.81], [4.46, 2.37, 8.82], [4.46, 8.99, 9.69], [4.47, 6.15, 10.78], [4.45, 3.35, 11.78], [4.46, 0.46, 12.74], [4.47, 6.09, 14.62], [4.47, 8.98, 15.74], [4.47, 2.38, 16.56], [4.47, 5.21, 17.62], [4.47, 8.01, 18.57], [4.47, 1.42, 19.53], [4.47, 4.21, 20.45], [4.47, 7.06, 21.44], [4.47, 0.45, 22.36], [7.45, 0.45, 3.07], [7.45, 7.06, 3.99], [7.45, 4.21, 4.98], [7.45, 1.42, 5.9], [7.45, 8.0, 6.86], [7.44, 5.2, 7.82], [7.44, 2.36, 8.79], [7.44, 8.99, 9.69], [7.44, 6.17, 10.78], [7.46, 3.37, 11.44], [7.45, 0.49, 12.73], [7.39, 3.37, 14.01], [7.44, 6.16, 14.67], [7.43, 9.0, 15.73], [7.43, 2.36, 16.64], [7.43, 5.2, 17.6], [7.44, 8.01, 18.56], [7.45, 1.42, 19.53], [7.45, 4.21, 20.45], [7.45, 7.06, 21.44], [7.45, 0.45, 22.36], [1.49, 3.35, 11.5]], "top_of_the_easiest_route_A": [[0.0, 4.36, 0.0], [0.0, 1.32, 1.29], [0.0, 1.32, 24.13], [2.98, 4.36, 0.0], [2.98, 1.32, 1.29], [2.98, 1.32, 24.13], [5.96, 4.36, 0.0], [5.96, 1.32, 1.29], [5.96, 1.32, 24.13], [1.49, 8.92, 0.0], [1.49, 6.07, 1.3], [1.49, 3.24, 1.94], [1.49, 3.24, 23.49], [1.49, 6.07, 24.12], [4.47, 8.92, 0.0], [4.47, 6.07, 1.3], [4.47, 3.24, 1.94], [4.47, 3.24, 23.49], [4.47, 6.07, 24.12], [7.45, 8.92, 0.0], [7.45, 6.07, 1.3], [7.45, 3.24, 1.94], [7.45, 3.24, 23.49], [7.45, 6.07, 24.12], [0.0, 7.97, 2.08], [0.0, 5.12, 3.07], [0.01, 2.37, 4.03], [0.01, 8.96, 4.97], [0.01, 6.14, 5.88], [0.02, 3.34, 6.88], [0.02, 0.53, 7.79], [0.02, 7.12, 8.7], [0.02, 4.35, 9.66], [0.01, 1.49, 10.7], [0.01, 8.12, 11.44], [-0.05, 5.26, 12.69], [-0.02, 8.02, 13.99], [-0.03, 1.39, 14.76], [0.0, 4.25, 15.74], [-0.02, 7.03, 16.73], [-0.02, 0.46, 17.66], [-0.01, 3.27, 18.55], [-0.01, 6.08, 19.55], [-0.01, 8.91, 20.46], [-0.01, 2.34, 21.4], [-0.0, 5.09, 22.36], [-0.0, 7.96, 23.34], [2.98, 7.97, 2.08], [2.98, 5.12, 3.07], [2.98, 2.37, 4.04], [2.99, 8.96, 4.97], [2.99, 6.14, 5.88], [2.99, 3.33, 6.88], [2.99, 0.54, 7.8], [2.99, 7.12, 8.71], [3.0, 4.35, 9.69], [3.02, 1.56, 10.78], [2.99, 8.13, 11.44], [3.01, 5.28, 12.63], [2.97, 7.98, 14.0], [2.95, 1.24, 14.9], [2.96, 4.25, 15.77], [2.97, 7.02, 16.73], [2.97, 0.44, 17.68], [2.97, 3.27, 18.55], [2.97, 6.08, 19.55], [2.97, 8.91, 20.47], [2.97, 2.34, 21.4], [2.98, 5.09, 22.36], [2.98, 7.96, 23.34], [5.96, 7.97, 2.08], [5.96, 5.12, 3.07], [5.96, 2.37, 4.03], [5.96, 8.96, 4.97], [5.96, 6.14, 5.88], [5.97, 3.34, 6.88], [5.96, 0.53, 7.79], [5.97, 7.12, 8.71], [5.98, 4.35, 9.65], [5.98, 1.51, 10.69], [5.97, 8.14, 11.43], [5.99, 5.2, 12.66], [5.94, 8.03, 13.99], [5.94, 1.41, 14.75], [5.93, 4.25, 15.72], [5.95, 7.03, 16.72], [5.95, 0.46, 17.66], [5.94, 3.27, 18.55], [5.95, 6.08, 19.54], [5.95, 8.91, 20.46], [5.95, 2.34, 21.4], [5.96, 5.09, 22.36], [5.95, 7.96, 23.34], [1.49, 0.46, 3.07], [1.5, 7.08, 3.98], [1.5, 4.23, 4.97], [1.5, 1.45, 5.9], [1.5, 8.04, 6.86], [1.51, 5.25, 7.8], [1.51, 2.41, 8.84], [1.51, 9.05, 9.7], [1.48, 6.2, 10.76], [1.5, 0.49, 12.77], [3.16, 3.12, 13.62], [1.47, 6.06, 14.65], [1.44, 8.88, 15.77], [1.46, 2.34, 16.61], [1.47, 5.16, 17.62], [1.48, 7.97, 18.58], [1.48, 1.39, 19.53], [1.48, 4.18, 20.45], [1.48, 7.04, 21.44], [1.49, 0.44, 22.36], [4.47, 0.46, 3.07], [4.47, 7.08, 3.98], [4.47, 4.23, 4.97], [4.48, 1.45, 5.9], [4.48, 8.04, 6.86], [4.46, 5.25, 7.8], [4.47, 2.41, 8.8], [4.46, 9.05, 9.7], [4.49, 6.23, 10.74], [4.59, 3.47, 11.48], [4.45, 0.48, 12.77], [4.47, 6.07, 14.65], [4.49, 8.89, 15.77], [4.46, 2.34, 16.61], [4.46, 5.16, 17.61], [4.46, 7.97, 18.58], [4.46, 1.39, 19.53], [4.46, 4.18, 20.45], [4.46, 7.04, 21.44], [4.46, 0.44, 22.36], [7.45, 0.46, 3.07], [7.45, 7.08, 3.98], [7.45, 4.23, 4.97], [7.46, 1.45, 5.9], [7.46, 8.04, 6.86], [7.47, 5.25, 7.79], [7.47, 2.39, 8.78], [7.47, 9.03, 9.68], [7.46, 6.22, 10.77], [7.49, 3.43, 11.43], [7.45, 0.5, 12.74], [7.44, 3.35, 14.0], [7.44, 6.12, 14.69], [7.43, 8.98, 15.72], [7.43, 2.33, 16.63], [7.43, 5.14, 17.58], [7.44, 7.97, 18.57], [7.44, 1.4, 19.54], [7.44, 4.18, 20.45], [7.44, 7.04, 21.44], [7.44, 0.44, 22.36], [1.4, 3.42, 11.67]]}, "run_times": ["search for forms and paths on the learned potential PET-MAD (155 atoms): 1,459 s on 16 vCPUs (AMD EPYC 9755).", "r²SCAN relaxations of forms, paths and saddles in the DFT code, 11 runs (155 atoms): 11 to 131 s each on one H100.", "force constants on the learned potential PET-MAD, from which DFT's optimiser starts, 8 runs (155 atoms): 63 to 250 s each on 8 vCPUs (AMD EPYC 9755).", "search for forms and paths on the learned potential PET-MAD, 11 runs (127 to 155 atoms): 2 to 159 s each on 8 vCPUs (AMD EPYC 9755).", "r²SCAN single point, with a search for lower electronic states, in the DFT code, 22 runs (127 to 432 atoms): 30 to 131 s each on one H100.", "PBEsol stresses of the perfect crystal, for its lattice, in the DFT code (2 atoms): 10 s on 16 vCPUs (AMD EPYC).", "PBEsol single point, with a search for lower electronic states, in the DFT code, 8 runs (127 to 155 atoms): 18 to 29 s each on one H100.", "RPBE stresses of the perfect crystal, for its lattice, in the DFT code (2 atoms): 8 s on 16 vCPUs (AMD EPYC).", "RPBE single point, with a search for lower electronic states, in the DFT code, 8 runs (127 to 155 atoms): 18 to 28 s each on one H100.", "r²SCAN single point, with a search for lower electronic states, in the DFT code (156 atoms): 38 s on one H200.", "PBEsol single point, with a search for lower electronic states, in the DFT code (156 atoms): 18 s on one H200.", "RPBE single point, with a search for lower electronic states, in the DFT code (156 atoms): 21 s on one H200.", "r²SCAN relaxations of forms, paths and saddles in the DFT code, 6 runs (127 atoms): 265 to 665 s each on 8 vCPUs (AMD EPYC 9755).", "r²SCAN single point, with a search for lower electronic states, in the DFT code (128 atoms): 207 s on 16 vCPUs (AMD EPYC).", "PBEsol single point, with a search for lower electronic states, in the DFT code (128 atoms): 87 s on 16 vCPUs (AMD EPYC).", "RPBE single point, with a search for lower electronic states, in the DFT code (128 atoms): 80 s on 16 vCPUs (AMD EPYC).", "r²SCAN relaxation (127 atoms): 168 s on 8 vCPUs (AMD EPYC 9755).", "r²SCAN relaxation (431 atoms): 17 s on one H100."]}